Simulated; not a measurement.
{"material": "TaNi₂ on 4H-SiC(000-1)", "family": "contacts to silicon carbide", "design": {"semiconductor": "4H-SiC", "face": "(000-1)", "contact": "TaNi2"}, "name": "TaNi₂ on 4H-SiC(000-1)", "semiconductor": "4H-SiC", "semiconductor_face": "(000-1)", "contact": "TaNi2", "contact_structure": "relaxed from COD 1522278", "contact_space_group": "I4/mmm", "spin": "none, so any magnetic order is left out", "terminating_element": null, "segregated_element": null, "method": "Periodic cells of alternating semiconductor and contact, each with two interfaces and its own orientation of the contact, which takes the strain. The learned potential PET-MAD chose each cell's endings and arrangement. Our DFT code then relaxed all but the semiconductor's middle in r²SCAN (PAW, 480 eV). A barrier joins r²SCAN's Fermi level to the bulk's HSE06 band edges through the electrostatic potential in that middle, with spin–orbit coupling in the valence edge. It is the named face's, and the interface energy is the mean of that face's and the opposite one's. The interface energy is against the bulk semiconductor and the strained contact, whose strain energy is the learned potential's, at the chemical potentials given, and against the pure element for any added atoms. A relaxation has settled once its forces are under 0.12 eV/Å and the next step promises under 0.03 eV, or once they are under 0.35 eV/Å and two steps have gained under 0.03 eV.", "check_against_measurements": {"summary": "This method failed its comparison with measurements on such contacts. Against 8 published barriers of cleanly laid or reacted contacts on bare 6H-SiC, it was 0.39 eV off (root mean square), and 0.18 eV too high on average. Seven more, on oxygen-covered 3C-SiC, were 0.71 eV too low. Over all 15, the difference between two contacts was 0.51 eV off, which is worse than the 0.41 eV of predicting none, and had the right sign in only 12 of 23 pairs that differ by 0.2 eV or more. Most compounds, and interface energies, are unchecked. The calculated gaps are 0.11 to 0.14 eV under the measured ones in Hara's thesis (Kyoto University). So these values are this method's, and aren't known to be a real contact's.", "properties": {}}, "notes": ["on this polar face the barrier is rough, as the potential's slope in the semiconductor's middle is followed in a straight line to the face", "every interface is clean and at 0 K; the search lets the outer 3 to 4 Å of each crystal mix, which for a reactive metal can take up most or all of the contact, as that may be only 11 Å thick", "the search is short and can miss the lowest arrangement, and the barriers have no image lowering or band bending", "the k-mesh is shifted to leave out the zone's centre, so states at a band's very edge aren't sampled; a negative barrier means that the Fermi level lies in the band, and its size is rough", "VASP supplied the band edges' small steps from the k-mesh to the true extrema, and the spin–orbit shift", "the search could add or remove outer atoms, so the element that meets the contact needn't be the one that usually ends this face"], "electron_barrier_eV": 1.47, "hole_barrier_eV": 1.67, "hse06_band_gap_eV": 3.14, "interface_energy_J_per_m2": 1.63, "values_are": "means over the cells", "cells_without_a_result": 0, "barrier_standard_error_eV": 0.19, "barrier_standard_error_is": "from the 0.27 eV by which such a contact's cells usually scatter", "chemical_potentials_against_the_elements_eV": {"Si": -0.36, "C": -0.36, "Ta": -0.48, "Ni": -0.24}, "cells": [{"contact_face": "(110)", "contact_strains_percent": [3.7, 2.1], "area_angstrom2": 73.7, "formula": "C72Ni56Si80Ta28", "electron_barrier_eV": 1.47, "hole_barrier_eV": 1.66, "interface_energy_J_per_m2": 1.68, "rough_electron_barrier_at_the_opposite_face_eV": 1.62, "k_mesh": [4, 4, 1], "largest_force_eV_per_angstrom": 0.059, "relaxation_settled": true, "thickest_mixed_layer_angstrom": 0.0, "contact_atoms": 84, "contact_atoms_over_3.6_angstrom_from_the_semiconductors": 60, "structure_from_the_learned_potential": {"lattice_angstrom": [[9.227, 0.0, 0.0], [4.614, 7.991, 0.0], [3.781, -1.082, 37.126]], "species": ["Ta", "Ni", "Ni", "Ni", "Ta", "Ta", "Ta", "Ni", "Ni", "Ni", "Ni", "Ni", "Ni", "Ta", "Ni", "Ta", "Ni", "Ni", "Ta", "Ni", "Ta", "Ni", "Ni", "Ni", "Si", "Si", "Si", "Si", "Si", "Si", "Si", "Si", "Si", "C", "C", "C", "C", "C", "C", "C", "C", "C", "Si", "Si", "Si", "Si", "Si", "Si", "Si", "Si", "Si", "C", "C", "C", "C", "C", "C", "C", "C", "C", "Si", "Si", "Si", "Si", "Si", "Si", "Si", "Si", "Si", "C", "C", "C", "C", "C", "C", "C", "C", "C", "Si", "Si", "Si", "Si", "Si", "Si", "Si", "Si", "Si", "C", "C", "C", "C", "C", "C", "C", "C", "C", "Si", "Si", "Si", "Si", "Si", "Si", "Si", "Si", "Si", "C", "C", "C", "C", "C", "C", "C", "C", "C", "Si", "Si", "Si", "Si", "Si", "Si", "Si", "Si", "Si", "C", "C", "C", "C", "C", "C", "C", "C", "C", "Si", "Si", "Si", "Si", "Si", "Si", "Si", "Si", "Si", "C", "C", "C", "C", "C", "C", "C", "C", "C", "Si", "Si", "Si", "Si", "Si", "Si", "Si", "Si", "Si", "C", "C", "C", "C", "C", "C", "C", "C", "C", "Si", "Si", "Si", "Si", "Si", "Si", "Si", "Si", "Ta", "Ta", "Ta", "Ni", "Ni", "Ta", "Ni", "Ni", "Ni", "Ni", "Ni", "Ni", "Ni", "Ta", "Ni", "Ni", "Ni", "Ni", "Ni", "Ni", "Ni", "Ta", "Ta", "Ta", "Ta", "Ta", "Ta", "Ta", "Ni", "Ni", "Ni", "Ni", "Ni", "Ni", "Ni", "Ni", "Ta", "Ta", "Ta", "Ta", "Ni", "Ni", "Ni", "Ni", "Ni", "Ni", "Ni", "Ni", "Ta", "Ta", "Ta", "Ta", "Ni", "Ni", "Ni", "Ni", "Ni", "Ni", "Ni", "Ni"], "cartesian_positions_angstrom": [[2.747, 1.314, -14.86], [2.598, 3.908, -14.888], [7.211, 6.614, -14.866], [11.794, 6.664, -14.854], [5.09, 5.264, -14.771], [9.642, 5.26, -14.768], [7.349, 1.284, -14.774], [7.222, 3.937, -14.801], [9.522, 7.929, -14.758], [4.899, 7.926, -14.734], [9.526, 2.626, -14.72], [4.939, 2.614, -14.709], [7.659, 7.906, -12.799], [12.194, 5.279, -12.822], [7.74, 2.698, -12.696], [7.595, 5.364, -12.658], [3.025, 2.654, -12.663], [9.973, 6.589, -12.597], [0.745, 1.25, -12.616], [5.31, 6.599, -12.566], [5.174, 1.216, -12.584], [5.368, 3.927, -12.532], [12.242, 7.928, -12.556], [9.978, 3.962, -12.499], [7.683, 7.986, -10.557], [7.697, 2.665, -10.44], [9.314, 5.307, -10.431], [10.794, 2.748, -10.428], [4.594, 2.754, -10.428], [10.847, 7.932, -10.425], [6.064, 5.307, -10.416], [13.766, 7.937, -10.411], [3.078, 5.33, -10.273], [4.629, 0.898, -9.908], [7.69, 6.195, -9.891], [1.524, 0.901, -9.893], [6.152, 3.554, -9.735], [9.234, 3.557, -9.731], [7.688, 0.896, -9.716], [3.081, 3.553, -9.68], [10.766, 6.219, -9.68], [4.611, 6.218, -9.678], [4.622, 0.894, -7.944], [7.69, 6.206, -7.935], [1.53, 0.895, -7.937], [9.232, 3.556, -7.859], [6.149, 3.556, -7.86], [7.689, 0.891, -7.852], [10.765, 6.218, -7.826], [3.077, 3.555, -7.826], [4.614, 6.219, -7.822], [9.21, 7.115, -7.286], [3.077, 1.759, -7.287], [6.168, 7.115, -7.283], [7.69, 4.449, -7.256], [6.14, 1.775, -7.258], [9.236, 1.775, -7.254], [4.618, 4.44, -7.22], [10.762, 4.44, -7.22], [12.302, 7.111, -7.219], [6.146, 1.775, -5.358], [7.69, 4.446, -5.357], [9.219, 7.111, -5.37], [9.232, 1.776, -5.356], [10.763, 4.44, -5.339], [12.303, 7.108, -5.339], [3.076, 1.767, -5.37], [4.617, 4.44, -5.339], [6.16, 7.111, -5.369], [7.689, 0.894, -4.72], [9.224, 3.551, -4.719], [10.758, 6.221, -4.72], [1.541, 0.889, -4.725], [3.076, 3.545, -4.721], [4.62, 6.22, -4.721], [4.611, 0.888, -4.725], [6.156, 3.551, -4.72], [7.69, 6.22, -4.726], [7.69, 0.888, -2.832], [9.227, 3.552, -2.832], [10.765, 6.215, -2.832], [1.538, 0.888, -2.832], [3.076, 3.552, -2.832], [4.614, 6.215, -2.832], [4.614, 0.888, -2.832], [6.152, 3.552, -2.832], [7.69, 6.215, -2.832], [0.0, 0.0, -2.209], [1.538, 2.664, -2.209], [3.076, 5.327, -2.209], [3.076, 0.0, -2.209], [4.614, 2.664, -2.209], [6.152, 5.327, -2.209], [6.152, 0.0, -2.209], [7.69, 2.664, -2.209], [9.227, 5.327, -2.209], [0.0, 0.0, -0.315], [1.538, 2.664, -0.315], [3.076, 5.327, -0.315], [3.076, 0.0, -0.315], [4.614, 2.664, -0.315], [6.152, 5.327, -0.315], [6.152, 0.0, -0.315], [7.69, 2.664, -0.315], [9.227, 5.327, -0.315], [7.69, 0.888, 0.315], [9.227, 3.552, 0.315], [10.765, 6.215, 0.315], [1.538, 0.888, 0.315], [3.076, 3.552, 0.315], [4.614, 6.215, 0.315], [4.614, 0.888, 0.315], [6.152, 3.552, 0.315], [7.69, 6.215, 0.315], [7.69, 0.888, 2.203], [9.227, 3.552, 2.203], [10.765, 6.215, 2.203], [1.538, 0.888, 2.203], [3.076, 3.552, 2.203], [4.614, 6.215, 2.203], [4.614, 0.888, 2.203], [6.152, 3.552, 2.203], [7.69, 6.215, 2.203], [6.152, 1.776, 2.826], [7.69, 4.44, 2.826], [9.227, 7.103, 2.826], [9.227, 1.776, 2.826], [10.765, 4.44, 2.826], [12.303, 7.103, 2.826], [3.076, 1.776, 2.826], [4.614, 4.44, 2.826], [6.152, 7.103, 2.826], [6.151, 1.78, 4.731], [7.675, 4.433, 4.725], [9.229, 7.102, 4.73], [9.228, 1.768, 4.703], [10.764, 4.443, 4.719], [12.299, 7.1, 4.718], [3.08, 1.78, 4.724], [4.615, 4.444, 4.726], [6.16, 7.099, 4.711], [7.692, 0.882, 5.336], [9.22, 3.55, 5.318], [10.759, 6.212, 5.384], [1.54, 0.88, 5.321], [3.079, 3.562, 5.363], [4.618, 6.224, 5.336], [4.618, 0.891, 5.374], [6.133, 3.55, 5.404], [7.698, 6.204, 5.367], [9.215, 3.53, 7.181], [1.512, 0.861, 7.197], [4.625, 6.281, 7.215], [7.728, 0.865, 7.22], [3.07, 3.575, 7.256], [7.708, 6.187, 7.263], [4.618, 0.883, 7.27], [10.763, 6.207, 7.29], [6.121, 3.548, 7.333], [1.533, 2.645, 7.754], [7.685, 7.977, 7.816], [7.683, 2.64, 7.813], [6.139, 5.355, 7.863], [3.112, 5.368, 7.862], [6.176, 0.009, 7.874], [9.241, 0.025, 7.908], [9.237, 5.269, 7.922], [4.554, 2.646, 7.96], [10.566, 2.531, 9.609], [2.82, 0.093, 9.666], [8.01, 2.5, 9.664], [6.006, 5.786, 9.689], [3.346, 5.801, 9.697], [6.539, 0.079, 9.735], [9.237, 4.73, 9.789], [4.086, 2.413, 9.815], [0.075, 0.138, 10.311], [11.537, 4.19, 11.457], [7.029, 4.164, 11.492], [7.072, 6.815, 11.472], [7.066, 1.503, 11.485], [4.648, 0.252, 11.564], [2.343, 1.528, 11.439], [4.719, 5.48, 11.536], [11.672, 6.856, 11.58], [9.354, 2.77, 11.672], [9.377, 5.647, 11.746], [4.849, 2.854, 11.763], [6.432, 5.52, 13.598], [1.817, 0.204, 13.565], [4.141, 6.857, 13.603], [1.84, 2.874, 13.612], [11.055, 5.539, 13.667], [8.716, 1.528, 13.677], [6.44, 2.834, 13.674], [4.039, 1.535, 13.725], [8.636, 6.873, 13.727], [6.558, 0.192, 13.73], [4.249, 4.226, 13.751], [8.877, 4.188, 13.764], [11.282, 4.18, 15.837], [8.977, 0.193, 15.821], [6.665, 4.213, 15.829], [4.344, 0.206, 15.856], [6.816, 1.552, 15.855], [9.116, 5.546, 15.886], [2.171, 1.532, 15.774], [4.49, 5.563, 15.86], [11.423, 6.836, 15.858], [9.1, 2.838, 15.871], [6.786, 6.862, 15.773], [4.497, 2.856, 15.885], [8.813, 4.187, 18.021], [6.501, 0.198, 17.996], [4.203, 4.205, 18.02], [1.891, 0.201, 17.976], [4.055, 1.543, 18.043], [6.369, 5.551, 17.973], [8.671, 1.532, 18.023], [10.972, 5.521, 17.993], [8.671, 6.851, 18.043], [6.36, 2.871, 17.985], [4.058, 6.854, 18.025], [1.754, 2.841, 17.979], [6.682, 4.213, 20.152], [4.354, 0.2, 20.199], [11.294, 4.18, 20.145], [8.994, 0.2, 20.19], [2.188, 1.536, 20.155], [4.495, 5.534, 20.204], [6.829, 1.545, 20.106], [9.121, 5.536, 20.205], [6.808, 6.865, 20.141], [4.508, 2.849, 20.209], [11.429, 6.849, 20.133], [9.115, 2.846, 20.204]]}, "structure_relaxed_in_r2scan": {"lattice_angstrom": [[9.227, 0.0, 0.0], [4.614, 7.991, 0.0], [3.749, -1.118, 37.129]], "species": ["Ta", "Ni", "Ni", "Ni", "Ta", "Ta", "Ta", "Ni", "Ni", "Ni", "Ni", "Ni", "Ni", "Ta", "Ni", "Ta", "Ni", "Ni", "Ta", "Ni", "Ta", "Ni", "Ni", "Ni", "Si", "Si", "Si", "Si", "Si", "Si", "Si", "Si", "Si", "C", "C", "C", "C", "C", "C", "C", "C", "C", "Si", "Si", "Si", "Si", "Si", "Si", "Si", "Si", "Si", "C", "C", "C", "C", "C", "C", "C", "C", "C", "Si", "Si", "Si", "Si", "Si", "Si", "Si", "Si", "Si", "C", "C", "C", "C", "C", "C", "C", "C", "C", "Si", "Si", "Si", "Si", "Si", "Si", "Si", "Si", "Si", "C", "C", "C", "C", "C", "C", "C", "C", "C", "Si", "Si", "Si", "Si", "Si", "Si", "Si", "Si", "Si", "C", "C", "C", "C", "C", "C", "C", "C", "C", "Si", "Si", "Si", "Si", "Si", "Si", "Si", "Si", "Si", "C", "C", "C", "C", "C", "C", "C", "C", "C", "Si", "Si", "Si", "Si", "Si", "Si", "Si", "Si", "Si", "C", "C", "C", "C", "C", "C", "C", "C", "C", "Si", "Si", "Si", "Si", "Si", "Si", "Si", "Si", "Si", "C", "C", "C", "C", "C", "C", "C", "C", "C", "Si", "Si", "Si", "Si", "Si", "Si", "Si", "Si", "Ta", "Ta", "Ta", "Ni", "Ni", "Ta", "Ni", "Ni", "Ni", "Ni", "Ni", "Ni", "Ni", "Ta", "Ni", "Ni", "Ni", "Ni", "Ni", "Ni", "Ni", "Ta", "Ta", "Ta", "Ta", "Ta", "Ta", "Ta", "Ni", "Ni", "Ni", "Ni", "Ni", "Ni", "Ni", "Ni", "Ta", "Ta", "Ta", "Ta", "Ni", "Ni", "Ni", "Ni", "Ni", "Ni", "Ni", "Ni", "Ta", "Ta", "Ta", "Ta", "Ni", "Ni", "Ni", "Ni", "Ni", "Ni", "Ni", "Ni"], "cartesian_positions_angstrom": [[2.788, 1.36, -14.871], [2.672, 3.961, -14.902], [7.261, 6.629, -14.869], [11.846, 6.676, -14.85], [5.123, 5.302, -14.794], [9.675, 5.287, -14.816], [7.381, 1.301, -14.789], [7.266, 3.995, -14.786], [9.56, 7.983, -14.768], [4.945, 7.974, -14.736], [9.571, 2.646, -14.733], [4.989, 2.64, -14.695], [7.614, 7.941, -12.814], [12.123, 5.284, -12.801], [7.664, 2.688, -12.705], [7.564, 5.396, -12.668], [2.96, 2.674, -12.684], [9.903, 6.599, -12.647], [0.698, 1.284, -12.62], [5.282, 6.629, -12.621], [5.166, 1.248, -12.588], [5.31, 3.98, -12.534], [12.202, 7.938, -12.566], [9.894, 4.01, -12.506], [7.686, 7.972, -10.574], [7.701, 2.665, -10.436], [9.323, 5.287, -10.441], [10.791, 2.752, -10.429], [4.592, 2.763, -10.425], [10.847, 7.917, -10.433], [6.05, 5.285, -10.416], [13.766, 7.916, -10.416], [3.082, 5.325, -10.288], [4.636, 0.894, -9.921], [7.69, 6.175, -9.908], [1.521, 0.894, -9.901], [6.153, 3.544, -9.717], [9.236, 3.548, -9.712], [7.69, 0.887, -9.718], [3.077, 3.548, -9.674], [10.763, 6.21, -9.678], [4.613, 6.208, -9.67], [4.626, 0.891, -7.944], [7.689, 6.191, -7.936], [1.526, 0.891, -7.936], [9.236, 3.55, -7.85], [6.149, 3.547, -7.851], [7.69, 0.882, -7.854], [10.763, 6.212, -7.828], [3.076, 3.544, -7.825], [4.616, 6.212, -7.821], [9.21, 7.11, -7.285], [3.078, 1.751, -7.282], [6.17, 7.108, -7.281], [7.691, 4.441, -7.247], [6.143, 1.766, -7.251], [9.236, 1.768, -7.247], [4.617, 4.433, -7.214], [10.766, 4.436, -7.211], [12.303, 7.103, -7.216], [6.146, 1.77, -5.355], [7.69, 4.442, -5.353], [9.217, 7.108, -5.369], [9.232, 1.771, -5.354], [10.765, 4.437, -5.336], [12.303, 7.103, -5.338], [3.077, 1.761, -5.369], [4.615, 4.436, -5.337], [6.164, 7.107, -5.368], [7.689, 0.889, -4.718], [9.225, 3.548, -4.717], [10.758, 6.218, -4.72], [1.54, 0.885, -4.724], [3.076, 3.541, -4.719], [4.621, 6.218, -4.72], [4.612, 0.885, -4.724], [6.154, 3.547, -4.718], [7.69, 6.216, -4.724], [7.69, 0.888, -2.832], [9.227, 3.552, -2.832], [10.765, 6.215, -2.832], [1.538, 0.888, -2.832], [3.076, 3.552, -2.832], [4.614, 6.215, -2.832], [4.614, 0.888, -2.832], [6.152, 3.552, -2.832], [7.69, 6.215, -2.832], [0.0, 0.0, -2.209], [1.538, 2.664, -2.209], [3.076, 5.327, -2.209], [3.076, 0.0, -2.209], [4.614, 2.664, -2.209], [6.152, 5.327, -2.209], [6.152, 0.0, -2.209], [7.69, 2.664, -2.209], [9.227, 5.327, -2.209], [0.0, 0.0, -0.315], [1.538, 2.664, -0.315], [3.076, 5.327, -0.315], [3.076, 0.0, -0.315], [4.614, 2.664, -0.315], [6.152, 5.327, -0.315], [6.152, 0.0, -0.315], [7.69, 2.664, -0.315], [9.227, 5.327, -0.315], [7.69, 0.888, 0.315], [9.227, 3.552, 0.315], [10.765, 6.215, 0.315], [1.538, 0.888, 0.315], [3.076, 3.552, 0.315], [4.614, 6.215, 0.315], [4.614, 0.888, 0.315], [6.152, 3.552, 0.315], [7.69, 6.215, 0.315], [7.69, 0.888, 2.203], [9.227, 3.552, 2.203], [10.765, 6.215, 2.203], [1.538, 0.888, 2.203], [3.076, 3.552, 2.203], [4.614, 6.215, 2.203], [4.614, 0.888, 2.203], [6.152, 3.552, 2.203], [7.69, 6.215, 2.203], [6.152, 1.776, 2.826], [7.69, 4.44, 2.826], [9.227, 7.103, 2.826], [9.227, 1.776, 2.826], [10.765, 4.44, 2.826], [12.303, 7.103, 2.826], [3.076, 1.776, 2.826], [4.614, 4.44, 2.826], [6.152, 7.103, 2.826], [6.151, 1.78, 4.734], [7.675, 4.436, 4.725], [9.229, 7.106, 4.732], [9.226, 1.767, 4.704], [10.765, 4.446, 4.718], [12.301, 7.104, 4.718], [3.077, 1.782, 4.726], [4.615, 4.446, 4.727], [6.158, 7.101, 4.711], [7.692, 0.883, 5.34], [9.221, 3.551, 5.313], [10.759, 6.216, 5.378], [1.536, 0.881, 5.321], [3.078, 3.565, 5.359], [4.618, 6.229, 5.332], [4.616, 0.895, 5.376], [6.134, 3.551, 5.401], [7.699, 6.207, 5.366], [9.219, 3.534, 7.172], [1.51, 0.861, 7.198], [4.627, 6.284, 7.211], [7.727, 0.867, 7.228], [3.066, 3.581, 7.25], [7.704, 6.193, 7.262], [4.614, 0.891, 7.277], [10.77, 6.214, 7.285], [6.127, 3.554, 7.33], [1.531, 2.644, 7.755], [7.68, 7.985, 7.818], [7.691, 2.644, 7.816], [6.137, 5.362, 7.854], [3.117, 5.376, 7.851], [6.175, 0.014, 7.878], [9.239, 0.023, 7.924], [9.239, 5.273, 7.926], [4.55, 2.659, 7.968], [10.56, 2.532, 9.601], [2.846, 0.082, 9.66], [8.016, 2.518, 9.657], [6.024, 5.692, 9.692], [3.35, 5.717, 9.69], [6.422, 0.076, 9.742], [9.276, 4.726, 9.792], [4.087, 2.522, 9.829], [0.067, 0.107, 10.338], [11.532, 4.178, 11.43], [7.048, 4.167, 11.495], [7.064, 6.801, 11.435], [7.076, 1.51, 11.424], [4.636, 0.251, 11.573], [2.332, 1.532, 11.381], [4.722, 5.496, 11.535], [11.698, 6.849, 11.512], [9.346, 2.728, 11.666], [9.389, 5.668, 11.743], [4.905, 2.813, 11.774], [6.494, 5.508, 13.56], [1.836, 0.191, 13.53], [4.188, 6.873, 13.532], [1.895, 2.856, 13.572], [11.101, 5.539, 13.638], [8.746, 1.516, 13.659], [6.476, 2.808, 13.672], [4.037, 1.541, 13.714], [8.631, 6.861, 13.722], [6.602, 0.178, 13.69], [4.271, 4.236, 13.702], [8.926, 4.172, 13.726], [11.271, 4.173, 15.81], [8.958, 0.189, 15.788], [6.65, 4.211, 15.801], [4.339, 0.207, 15.818], [6.762, 1.527, 15.847], [9.074, 5.534, 15.862], [2.129, 1.518, 15.75], [4.442, 5.556, 15.814], [11.374, 6.84, 15.832], [9.049, 2.842, 15.838], [6.759, 6.868, 15.746], [4.457, 2.866, 15.851], [8.837, 4.186, 18.0], [6.523, 0.191, 17.984], [4.227, 4.204, 17.991], [1.917, 0.192, 17.952], [4.096, 1.536, 18.018], [6.406, 5.55, 17.951], [8.715, 1.523, 17.997], [11.022, 5.513, 17.976], [8.724, 6.863, 18.018], [6.414, 2.88, 17.97], [4.105, 6.857, 18.002], [1.783, 2.834, 17.962], [6.662, 4.215, 20.133], [4.336, 0.199, 20.175], [11.273, 4.174, 20.122], [8.974, 0.203, 20.164], [2.143, 1.528, 20.157], [4.46, 5.527, 20.184], [6.774, 1.536, 20.091], [9.077, 5.529, 20.186], [6.778, 6.86, 20.125], [4.476, 2.849, 20.177], [11.398, 6.848, 20.131], [9.067, 2.842, 20.192]]}}, {"contact_face": "(101)", "contact_strains_percent": [4.4, -5.3], "area_angstrom2": 65.5, "formula": "C64Ni47Si71Ta20", "electron_barrier_eV": 1.46, "hole_barrier_eV": 1.67, "interface_energy_J_per_m2": 1.59, "rough_electron_barrier_at_the_opposite_face_eV": 1.57, "k_mesh": [4, 4, 1], "largest_force_eV_per_angstrom": 0.092, "relaxation_settled": true, "thickest_mixed_layer_angstrom": 0.0, "contact_atoms": 67, "contact_atoms_over_3.6_angstrom_from_the_semiconductors": 39, "structure_from_the_learned_potential": {"lattice_angstrom": [[6.152, 0.0, 0.0], [0.0, 10.655, 0.0], [2.261, -0.858, 34.717]], "species": ["Ni", "Ni", "Ni", "Ni", "Ni", "Ta", "Ta", "Ta", "Ta", "Ta", "Ni", "Ni", "Ni", "Ni", "Ni", "Ni", "Ni", "Ni", "Si", "Si", "Si", "Si", "Si", "Si", "Si", "Si", "C", "C", "C", "C", "C", "C", "C", "C", "Si", "Si", "Si", "Si", "Si", "Si", "Si", "Si", "C", "C", "C", "C", "C", "C", "C", "C", "Si", "Si", "Si", "Si", "Si", "Si", "Si", "Si", "C", "C", "C", "C", "C", "C", "C", "C", "Si", "Si", "Si", "Si", "Si", "Si", "Si", "Si", "C", "C", "C", "C", "C", "C", "C", "C", "Si", "Si", "Si", "Si", "Si", "Si", "Si", "Si", "C", "C", "C", "C", "C", "C", "C", "C", "Si", "Si", "Si", "Si", "Si", "Si", "Si", "Si", "C", "C", "C", "C", "C", "C", "C", "C", "Si", "Si", "Si", "Si", "Si", "Si", "Si", "Si", "C", "C", "C", "C", "C", "C", "C", "C", "Si", "Si", "Si", "Si", "Si", "Si", "Si", "Si", "C", "C", "C", "C", "C", "C", "C", "C", "Si", "Si", "Si", "Si", "Si", "Si", "Ni", "Si", "Ni", "Ni", "Ni", "Ni", "Ni", "Ni", "Ni", "Ni", "Ta", "Ta", "Ta", "Ta", "Ta", "Ni", "Ni", "Ni", "Ni", "Ni", "Ni", "Ni", "Ni", "Ni", "Ni", "Ta", "Ta", "Ta", "Ta", "Ta", "Ni", "Ni", "Ni", "Ni", "Ni", "Ni", "Ni", "Ni", "Ni", "Ni", "Ta", "Ta", "Ta", "Ta", "Ta", "Ni", "Ni", "Ni", "Ni", "Ni"], "cartesian_positions_angstrom": [[3.221, 7.77, -14.77], [0.725, 9.775, -14.485], [4.519, 1.221, -14.472], [5.772, 5.422, -14.431], [1.838, 3.66, -14.445], [1.006, 7.42, -13.562], [4.492, 9.493, -13.513], [2.261, 1.389, -13.49], [3.443, 5.406, -13.539], [5.7, 3.119, -13.256], [0.133, 0.59, -12.693], [1.116, 5.023, -12.506], [2.213, 9.824, -12.471], [3.155, 7.569, -12.278], [5.314, 6.516, -12.184], [3.038, 3.442, -11.992], [4.136, 1.109, -11.966], [6.164, 8.89, -11.825], [3.074, 5.376, -10.506], [1.515, 2.634, -10.457], [0.07, 5.325, -10.412], [2.988, 10.619, -10.38], [0.006, 0.069, -10.414], [1.613, 7.968, -10.406], [4.582, 2.701, -10.376], [4.622, 7.981, -10.356], [4.578, 0.893, -9.791], [-0.005, 3.54, -9.806], [3.042, 3.586, -9.785], [4.643, 6.187, -9.78], [0.033, 8.906, -9.756], [3.1, 8.874, -9.705], [1.568, 6.219, -9.734], [1.516, 0.906, -9.72], [3.058, 3.564, -7.891], [6.146, 3.547, -7.886], [4.595, 0.893, -7.882], [4.626, 6.209, -7.88], [1.552, 6.218, -7.862], [1.528, 0.896, -7.852], [0.015, 8.889, -7.876], [3.087, 8.877, -7.833], [4.608, 4.435, -7.268], [6.134, 1.778, -7.256], [3.068, 1.788, -7.257], [1.527, 4.438, -7.256], [4.626, 9.777, -7.252], [0.007, 7.11, -7.259], [3.091, 7.097, -7.24], [1.544, 9.772, -7.239], [3.082, 7.101, -5.348], [4.619, 9.772, -5.351], [3.074, 1.782, -5.355], [4.612, 4.44, -5.36], [0.002, 7.106, -5.357], [1.539, 9.769, -5.346], [-0.007, 1.78, -5.354], [1.534, 4.439, -5.356], [4.618, 6.214, -4.723], [0.001, 8.88, -4.72], [4.61, 0.891, -4.722], [-0.003, 3.553, -4.724], [1.539, 6.216, -4.724], [3.08, 8.881, -4.722], [1.535, 0.892, -4.725], [3.074, 3.555, -4.724], [4.614, 6.215, -2.832], [0.0, 8.879, -2.832], [4.614, 0.888, -2.832], [0.0, 3.552, -2.832], [1.538, 6.215, -2.832], [3.076, 8.879, -2.832], [1.538, 0.888, -2.832], [3.076, 3.552, -2.832], [6.152, 5.327, -2.209], [1.538, 7.991, -2.209], [0.0, 0.0, -2.209], [1.538, 2.664, -2.209], [3.076, 5.327, -2.209], [4.614, 7.991, -2.209], [3.076, 10.655, -2.209], [4.614, 2.664, -2.209], [6.152, 5.327, -0.315], [1.538, 7.991, -0.315], [0.0, 0.0, -0.315], [1.538, 2.664, -0.315], [3.076, 5.327, -0.315], [4.614, 7.991, -0.315], [3.076, 10.655, -0.315], [4.614, 2.664, -0.315], [4.614, 6.215, 0.315], [0.0, 8.879, 0.315], [4.614, 0.888, 0.315], [0.0, 3.552, 0.315], [1.538, 6.215, 0.315], [3.076, 8.879, 0.315], [1.538, 0.888, 0.315], [3.076, 3.552, 0.315], [4.614, 6.215, 2.203], [0.0, 8.879, 2.203], [4.614, 0.888, 2.203], [0.0, 3.552, 2.203], [1.538, 6.215, 2.203], [3.076, 8.879, 2.203], [1.538, 0.888, 2.203], [3.076, 3.552, 2.203], [3.076, 7.103, 2.826], [4.614, 9.767, 2.826], [3.076, 1.776, 2.826], [4.614, 4.44, 2.826], [0.0, 7.103, 2.826], [1.538, 9.767, 2.826], [0.0, 1.776, 2.826], [1.538, 4.44, 2.826], [3.074, 7.118, 4.734], [4.618, 9.763, 4.735], [3.071, 1.765, 4.725], [4.606, 4.435, 4.7], [0.009, 7.096, 4.718], [1.544, 9.773, 4.732], [-0.001, 1.773, 4.715], [1.538, 4.44, 4.712], [4.611, 6.213, 5.326], [0.019, 8.867, 5.355], [4.618, 0.881, 5.352], [-0.005, 3.554, 5.306], [1.547, 6.215, 5.376], [3.072, 8.901, 5.413], [1.526, 0.885, 5.388], [3.069, 3.544, 5.329], [4.613, 6.196, 7.194], [6.109, 3.548, 7.174], [0.031, 8.851, 7.237], [3.088, 3.514, 7.209], [4.621, 0.916, 7.244], [1.555, 6.189, 7.278], [1.504, 0.898, 7.3], [3.079, 8.926, 7.342], [4.632, 7.968, 7.793], [6.139, 5.318, 7.806], [4.619, 2.67, 7.829], [1.5, 2.702, 7.822], [3.107, 5.282, 7.844], [6.116, 10.605, 7.892], [3.081, 0.107, 7.959], [1.562, 7.959, 7.96], [4.795, 8.049, 9.632], [5.923, 5.015, 9.663], [1.151, 2.926, 9.671], [3.39, 4.896, 9.682], [5.827, 10.274, 9.785], [3.225, 0.982, 9.769], [4.838, 2.998, 9.846], [1.636, 7.741, 9.897], [3.336, 9.517, 10.587], [1.128, 0.959, 10.783], [3.464, 6.929, 11.024], [5.951, 6.784, 11.001], [1.596, 4.984, 10.977], [2.795, 2.793, 11.282], [4.84, 0.922, 11.337], [1.128, 9.222, 11.554], [4.112, 4.786, 12.296], [0.281, 2.788, 12.301], [5.0, 8.992, 12.373], [2.695, 0.483, 12.579], [1.561, 6.834, 12.684], [0.266, 0.404, 13.225], [4.191, 2.347, 13.407], [1.871, 4.422, 13.405], [2.865, 8.726, 13.598], [5.255, 6.711, 13.422], [4.365, -0.116, 14.492], [0.494, 8.693, 14.226], [5.633, 4.24, 14.276], [1.824, 2.116, 14.321], [3.135, 6.288, 14.578], [0.761, 6.098, 15.371], [3.369, 3.929, 15.349], [1.968, 10.407, 15.365], [4.532, 8.197, 15.43], [5.758, 1.814, 15.35], [2.131, 8.047, 16.216], [4.759, 5.729, 16.473], [3.448, 1.594, 16.285], [5.937, 10.008, 16.479], [1.051, 3.67, 16.274], [3.584, 9.896, 17.248], [6.16, 7.59, 17.453], [4.956, 3.336, 17.348], [1.203, 1.255, 17.363], [2.421, 5.602, 17.161], [0.248, 5.171, 18.296], [2.614, 3.128, 18.282], [1.399, 9.5, 18.335], [3.804, 7.462, 18.206], [5.067, 1.03, 18.291], [1.665, 7.001, 19.296], [4.025, 5.072, 19.1], [2.82, 0.78, 19.375], [5.207, 9.346, 19.239], [0.372, 2.768, 19.418]]}, "structure_relaxed_in_r2scan": {"lattice_angstrom": [[6.152, 0.0, 0.0], [0.0, 10.655, 0.0], [2.247, -0.832, 34.727]], "species": ["Ni", "Ni", "Ni", "Ni", "Ni", "Ta", "Ta", "Ta", "Ta", "Ta", "Ni", "Ni", "Ni", "Ni", "Ni", "Ni", "Ni", "Ni", "Si", "Si", "Si", "Si", "Si", "Si", "Si", "Si", "C", "C", "C", "C", "C", "C", "C", "C", "Si", "Si", "Si", "Si", "Si", "Si", "Si", "Si", "C", "C", "C", "C", "C", "C", "C", "C", "Si", "Si", "Si", "Si", "Si", "Si", "Si", "Si", "C", "C", "C", "C", "C", "C", "C", "C", "Si", "Si", "Si", "Si", "Si", "Si", "Si", "Si", "C", "C", "C", "C", "C", "C", "C", "C", "Si", "Si", "Si", "Si", "Si", "Si", "Si", "Si", "C", "C", "C", "C", "C", "C", "C", "C", "Si", "Si", "Si", "Si", "Si", "Si", "Si", "Si", "C", "C", "C", "C", "C", "C", "C", "C", "Si", "Si", "Si", "Si", "Si", "Si", "Si", "Si", "C", "C", "C", "C", "C", "C", "C", "C", "Si", "Si", "Si", "Si", "Si", "Si", "Si", "Si", "C", "C", "C", "C", "C", "C", "C", "C", "Si", "Si", "Si", "Si", "Si", "Si", "Ni", "Si", "Ni", "Ni", "Ni", "Ni", "Ni", "Ni", "Ni", "Ni", "Ta", "Ta", "Ta", "Ta", "Ta", "Ni", "Ni", "Ni", "Ni", "Ni", "Ni", "Ni", "Ni", "Ni", "Ni", "Ta", "Ta", "Ta", "Ta", "Ta", "Ni", "Ni", "Ni", "Ni", "Ni", "Ni", "Ni", "Ni", "Ni", "Ni", "Ta", "Ta", "Ta", "Ta", "Ta", "Ni", "Ni", "Ni", "Ni", "Ni"], "cartesian_positions_angstrom": [[3.227, 7.782, -14.765], [0.751, 9.762, -14.496], [4.534, 1.226, -14.527], [5.751, 5.444, -14.473], [1.847, 3.662, -14.459], [1.009, 7.412, -13.569], [4.498, 9.538, -13.512], [2.291, 1.417, -13.507], [3.434, 5.397, -13.542], [5.674, 3.112, -13.278], [0.139, 0.592, -12.711], [1.08, 5.01, -12.55], [2.235, 9.831, -12.501], [3.166, 7.547, -12.299], [5.302, 6.519, -12.202], [3.017, 3.441, -11.986], [4.148, 1.13, -11.996], [6.174, 8.88, -11.833], [3.066, 5.389, -10.524], [1.512, 2.619, -10.452], [0.083, 5.325, -10.434], [2.99, 10.613, -10.406], [-0.002, 0.073, -10.425], [1.629, 7.965, -10.428], [4.577, 2.692, -10.368], [4.617, 7.972, -10.349], [4.576, 0.888, -9.778], [-0.004, 3.541, -9.806], [3.039, 3.588, -9.785], [4.645, 6.175, -9.774], [0.031, 8.904, -9.766], [3.106, 8.878, -9.693], [1.569, 6.224, -9.727], [1.519, 0.896, -9.718], [3.053, 3.566, -7.894], [6.144, 3.546, -7.888], [4.593, 0.89, -7.883], [4.627, 6.204, -7.882], [1.552, 6.221, -7.866], [1.526, 0.893, -7.855], [0.016, 8.891, -7.885], [3.089, 8.877, -7.833], [4.606, 4.432, -7.261], [6.134, 1.779, -7.249], [3.066, 1.791, -7.253], [1.524, 4.442, -7.25], [4.627, 9.776, -7.242], [0.006, 7.112, -7.256], [3.093, 7.097, -7.233], [1.544, 9.771, -7.233], [3.082, 7.101, -5.348], [4.619, 9.773, -5.351], [3.072, 1.783, -5.357], [4.611, 4.439, -5.359], [0.002, 7.107, -5.358], [1.538, 9.768, -5.347], [-0.008, 1.779, -5.355], [1.532, 4.44, -5.356], [4.618, 6.213, -4.72], [0.0, 8.879, -4.716], [4.608, 0.891, -4.719], [-0.004, 3.552, -4.721], [1.538, 6.215, -4.722], [3.079, 8.88, -4.719], [1.534, 0.891, -4.722], [3.073, 3.554, -4.721], [4.614, 6.215, -2.832], [0.0, 8.879, -2.832], [4.614, 0.888, -2.832], [0.0, 3.552, -2.832], [1.538, 6.215, -2.832], [3.076, 8.879, -2.832], [1.538, 0.888, -2.832], [3.076, 3.552, -2.832], [6.152, 5.327, -2.209], [1.538, 7.991, -2.209], [0.0, 0.0, -2.209], [1.538, 2.664, -2.209], [3.076, 5.327, -2.209], [4.614, 7.991, -2.209], [3.076, 10.655, -2.209], [4.614, 2.664, -2.209], [6.152, 5.327, -0.315], [1.538, 7.991, -0.315], [0.0, 0.0, -0.315], [1.538, 2.664, -0.315], [3.076, 5.327, -0.315], [4.614, 7.991, -0.315], [3.076, 10.655, -0.315], [4.614, 2.664, -0.315], [4.614, 6.215, 0.315], [0.0, 8.879, 0.315], [4.614, 0.888, 0.315], [0.0, 3.552, 0.315], [1.538, 6.215, 0.315], [3.076, 8.879, 0.315], [1.538, 0.888, 0.315], [3.076, 3.552, 0.315], [4.614, 6.215, 2.203], [0.0, 8.879, 2.203], [4.614, 0.888, 2.203], [0.0, 3.552, 2.203], [1.538, 6.215, 2.203], [3.076, 8.879, 2.203], [1.538, 0.888, 2.203], [3.076, 3.552, 2.203], [3.076, 7.103, 2.826], [4.614, 9.767, 2.826], [3.076, 1.776, 2.826], [4.614, 4.44, 2.826], [0.0, 7.103, 2.826], [1.538, 9.767, 2.826], [0.0, 1.776, 2.826], [1.538, 4.44, 2.826], [3.072, 7.114, 4.736], [4.616, 9.76, 4.738], [3.07, 1.763, 4.729], [4.605, 4.43, 4.7], [0.008, 7.091, 4.721], [1.543, 9.77, 4.733], [-0.003, 1.767, 4.717], [1.538, 4.437, 4.712], [4.608, 6.206, 5.326], [0.019, 8.862, 5.352], [4.616, 0.875, 5.354], [-0.004, 3.549, 5.299], [1.547, 6.208, 5.376], [3.071, 8.894, 5.414], [1.525, 0.88, 5.39], [3.068, 3.541, 5.329], [4.614, 6.182, 7.195], [6.108, 3.54, 7.165], [0.027, 8.842, 7.232], [3.09, 3.507, 7.213], [4.616, 0.909, 7.251], [1.551, 6.178, 7.282], [1.501, 0.893, 7.308], [3.078, 8.914, 7.352], [4.635, 7.956, 7.797], [6.134, 5.301, 7.802], [4.621, 2.662, 7.814], [1.497, 2.697, 7.828], [3.106, 5.273, 7.859], [6.111, 10.592, 7.901], [3.078, 0.098, 7.971], [1.557, 7.945, 7.966], [4.827, 8.021, 9.623], [5.926, 4.982, 9.649], [1.13, 2.922, 9.664], [3.373, 4.884, 9.69], [5.843, 10.263, 9.781], [3.224, 0.971, 9.785], [4.806, 2.979, 9.842], [1.596, 7.737, 9.89], [3.422, 9.498, 10.588], [1.101, 0.975, 10.789], [3.443, 6.99, 11.043], [5.92, 6.726, 10.995], [1.586, 4.97, 10.95], [2.751, 2.792, 11.301], [4.856, 0.918, 11.345], [1.162, 9.261, 11.486], [4.132, 4.818, 12.275], [0.275, 2.802, 12.305], [5.065, 9.008, 12.376], [2.715, 0.48, 12.551], [1.526, 6.797, 12.668], [0.309, 0.394, 13.225], [4.194, 2.376, 13.386], [1.873, 4.407, 13.396], [2.881, 8.712, 13.486], [5.251, 6.713, 13.452], [4.371, -0.09, 14.431], [0.518, 8.686, 14.256], [5.629, 4.269, 14.29], [1.857, 2.112, 14.315], [3.081, 6.346, 14.542], [0.771, 6.108, 15.401], [3.365, 3.96, 15.337], [2.004, 10.39, 15.359], [4.521, 8.237, 15.421], [5.772, 1.826, 15.33], [2.164, 8.031, 16.243], [4.736, 5.783, 16.405], [3.472, 1.591, 16.266], [5.937, 10.057, 16.427], [1.059, 3.68, 16.254], [3.601, 9.897, 17.263], [6.145, 7.646, 17.432], [4.942, 3.38, 17.31], [1.219, 1.277, 17.33], [2.419, 5.58, 17.228], [0.209, 5.212, 18.291], [2.62, 3.142, 18.28], [1.406, 9.522, 18.328], [3.798, 7.464, 18.222], [5.071, 1.035, 18.278], [1.644, 7.032, 19.285], [4.029, 5.07, 19.142], [2.823, 0.814, 19.369], [5.225, 9.353, 19.242], [0.355, 2.796, 19.376]]}}], "notes_on_the_results": {"notes": ["the chemical potentials given are in the middle of the range that the two crystals allow; the search could add or remove atoms at those, as if from a reservoir, and the interface energy includes what that gained; had the two crystals been their only source, with pure elements left over, the same cells would give about 2.0 J/m², or less if those elements reacted in turn"]}, "run_times": ["structure search with the learned potential PET-MAD, 3 runs (181 to 236 atoms): 788 to 1,051 s each on 16 vCPUs (AMD EPYC).", "r²SCAN relaxation in our DFT code, 2 runs (202 to 236 atoms): 162 to 261 s each on 16 vCPUs (AMD EPYC, Intel Xeon).", "r²SCAN single point in our DFT code (236 atoms): 2,198 s on 16 vCPUs (AMD EPYC).", "r²SCAN single point in our DFT code (202 atoms): 289 s on 16 vCPUs (Intel Xeon)."]}